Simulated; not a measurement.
{"formula": "CuMgZn2Se4", "space_group": "I-42m", "property": "lattice thermal conductivity", "of": {"temperature_K": 600}, "method": {"name": "the phonons' Boltzmann equation with three-phonon, four-phonon and isotope scattering but none by electrons, and wave-like tunnelling between branches, on forces from r²SCAN", "program": "The DFT code, phono3py 4.13 and FourPhonon 1.3, with our own scripts for the force constants", "known_error": "In our tests near 300 K, some in PBEsol, crystals that were too anharmonic for this method or had imaginary modes came out at 0.3 to 4 times the measured value."}, "notes": ["Mg and Zn are ordered here on sites with like surroundings, over which a real sample may mix them at random. The conductivity is the ordered model's. Scattering by disorder is left out, so the disordered alloy's may be several times lower, above all where it mixes unlike masses.", "In r²SCAN the crystal has no gap, or one of under 0.1 eV. Heat that electrons carry, which is most of a good metal's, is left out, and so is their scattering of phonons. In our test, InAs, InSb and black phosphorus, whose calculated gaps are under 0.1 eV, came within 13% of their measured conductivities. Cu, TiC and θ-TaN came within 15% of the lattice's part in published calculations that have that scattering, but W was 4 times as high. Al was about 2 to 3.5 times as high as published even without it. TiN, HfN, TaC and NbC, which were checked for their high values, were 4 to 9 times as high as published lattice parts.", "The supercells' electrons are smeared by 0.2 eV, which weakens any anomaly that comes from the Fermi surface.", "Wavevectors q are in the reciprocal axes of the conventional cell."], "caution": "Some of these results are doubtful; see the notes after them.", "structure": {"cell": {"a": 5.645, "c": 11.55}, "sites": [["Cu", "2a", 0, 0, 0], ["Mg", "2b", 0, 0, 0.5], ["Zn", "4d", 0, 0.5, 0.25], ["Se", "8i", 0.2371, 0.2371, 0.1273]], "relaxed_in": "r²SCAN", "starting_structure": "a calculated one from the Alexandria database"}, "values": {"conductivity_W_per_m_K": null}, "ground_state": {"method": "r²SCAN", "program": "dft", "energy_above_hull_meV_per_atom": 76, "magnetic_order": "none"}, "notes_on_the_results": {"notes": ["The conductivity isn't settled, since in displacements as large as thermal motion's at 600 K the cubic forces are 35.0% of the harmonic ones, and we trust force constants of the lattice at rest only up to 30%. Its phonons' widths are on average 4.7% of their frequencies. The fitted force constants give no imaginary phonon.", "The solution itself came to 4.00 W/(m K), as a mean over directions. That and the figures below may be far off, and count as no values. In our tests, crystals that were too anharmonic mostly came out at 0.4 to 0.9 times their measured conductivities, but CuI at 4 times. The force constants were fitted to the forces in 140 randomly displaced supercells, without the long-range forces of Born charges, which need a gap.", "By direction, the solution came to 3.98 W/(m K) in the plane of a and b, and 4.05 along c.", "The heat capacity is 1.77 MJ/(m³ K). In displacements as large as classical thermal motion's, the cubic forces are 35% of the harmonic ones. The strongest bonds set that figure, which says little of a loosely held atom. Over all the modes, most of which carry little heat, the phonons' widths are on average 4.7% of their frequencies, and would be 1.5% without four-phonon scattering. Four-phonon collisions make 30% of the scattering of those that carry the heat.", "Half of the heat is carried by phonons below 35 cm⁻¹, and nine tenths below 84, in a spectrum that reaches 283 and whose widest gap runs from 215 to 273. Half is carried by free paths of over 47 nm, in modes that hold 0.94% of the heat capacity. Half is carried by phonons that are faster than 2.1 km/s, and half by those that live longer than 20 ps. These medians follow whichever modes still carry the heat, so more scattering can raise them.", "By frequency, in steps of 20 cm⁻¹ from zero, the shares of the heat are 16, 38, 24, 10, 5 and 3%, with 4% above 120. By branch, counted from the lowest at each wavevector, the first 6 carry 25, 29, 26, 3, 2 and 3%, and the other 18 together 13%.", "These are the 8 modes with the largest shares of the heat on this mesh of 1,210 wavevectors, each with its number of equivalent wavevectors, its frequency, speed and lifetime, and their joint share: branch 3 at q = (1/11, 0, 1/5), ×8, 34 cm⁻¹, 4.1 km/s, 45 ps, 4.8%; branch 3 at q = (1/11, 0, 0), ×4, 20 cm⁻¹, 3.8 km/s, 94 ps, 4.7%; branch 2 at q = (1/11, 0, 0), ×4, 12 cm⁻¹, 2.2 km/s, 180 ps, 3.1%; branch 3 at q = (1/11, 1/11, 0), ×4, 32 cm⁻¹, 4.1 km/s, 59 ps, 3.0%; branch 3 at q = (1/11, 1/11, 1/5), ×8, 42 cm⁻¹, 4.2 km/s, 26 ps, 2.6%; branch 2 at q = (1/11, 0, 1/5), ×8, 17 cm⁻¹, 2.2 km/s, 79 ps, 2.4%; branch 3 at q = (0, 0, 1/5), ×2, 23 cm⁻¹, 4.0 km/s, 71 ps, 2.2%; branch 1 at q = (1/11, 0, 0), ×4, 11 cm⁻¹, 2.1 km/s, 130 ps, 2.0%. The modes nearest Γ also stand for the longer waves that the mesh misses, so their shares, and those of the lowest frequencies, depend on the mesh. The four-phonon rates are sampled at random, so the lifetime and share of a mode that is scattered mostly that way can be far off.", "It would be 46% higher without four-phonon scattering, 1% higher with one isotope of each element, and 1% lower by relaxation times, which treat every collision as resisting the flow. Tunnelling between modes gives 4% of it, or 0.18 W/(m K), which is left out of the shares of the heat above. Our own correction for the longest sound waves, which phono3py's mesh samples poorly, gives 12% of the conductivity. In grains of 100 nm, whose walls scatter every phonon, it is 2.53 W/(m K), or 63% as much. That includes 0.18 W/(m K) of tunnelling, which was calculated again with the walls' scattering added to the modes' widths. Of the heat in those grains, tunnelling aside, half is carried below 46 cm⁻¹ and nine tenths below 100, and the lowest three branches carry 70%. Tunnelling isn't calculated again for the mean values without four-phonon scattering and with one isotope of each element, but is held at 0.18 W/(m K).", "By the fitted force constants, the lowest optical mode at Γ is 73 cm⁻¹, moving the atoms mostly perpendicular to c, with 44% of its kinetic energy on Se, 29% on Zn and 23% on Cu; and the lowest mode of the waves that double the cell, at q = (1/2, 1/2, 0), is 47 cm⁻¹, moving the atoms mostly perpendicular to c, with 51% of its kinetic energy on Se and 49% on Zn. A mode can be low because its atoms are heavy, so these shares needn't show which atom is held most loosely.", "At 600 K its phonons are strongly damped. Heat then also shifts their frequencies, which is left out, and can change the value by a third or more.", "A separate calculation of its harmonic spectrum, by frozen waves, found no imaginary mode at its own wavevectors."]}, "run_times": {"this_property": ["Drawing of randomly displaced supercells: 1 s on 4 vCPUs (AMD EPYC).", "r²SCAN single point, 144 runs: from 8 s (24 atoms, 32 k-points) to 78 s (40 atoms, 60 k-points) on 16 vCPUs, summing to 68 min.", "phono3py and FourPhonon, phonon Boltzmann transport with three-phonon scattering and randomly sampled four-phonon processes, after a fit of force constants to given forces (8 atoms, 1,210 three-phonon q-points): 2.6 min on 16 vCPUs (AMD EPYC).", "Together these used 19 vCPU-hours."]}}